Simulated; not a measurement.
{"formula": "Na3Cr2PaSe6", "space_group": "C2/m", "property": "Bader charges", "method": {"name": "r²SCAN, with Bader's analysis of the density", "program": "our DFT code", "known_error": "In our tests on over 100 crystals, our DFT code's and VASP's mean charges of an element differed by 0.01 e in the median, and by about 0.3 e at most, in perchlorates, where our DFT code's match a calculation with all the electrons."}, "notes": ["A Bader charge is not an oxidation state: in a salt it's usually smaller, and in an alloy it also counts how the atoms share the space.", "Our own script averages the atoms' charges, and gives any maximum of the density on a bond between two like atoms of a non-metal or metalloid to those atoms.", "Electrons between the atoms, as in an electride, count as an atom's unless the density has a maximum there.", "The values leave out spin–orbit coupling.", "The remaining notes are on the crystal's structure and ground state.", "Few compounds of Pa have been made, so a missing competing phase is likelier than usual.", "A partly filled 5f shell has several states in r²SCAN, and a calculation can end in one that is up to 0.1 eV per atom above the lowest, with another gap and another ranking of the magnetic orders.", "r²SCAN puts the filled 5f levels of protactinium too high and the empty ones too low, which can close a gap, and then makes its magnetic order unreliable.", "Without a U, r²SCAN can turn an insulating sulfide or selenide with moments into a metal, as r²SCAN did GaV₄S₈ in our tests, though most such metals had no gap in HSE06 either.", "r²SCAN can give a metal moments that are too large, or that the real one lacks, and can choose the wrong order.", "r²SCAN puts the magnetic metals Cr, Fe and Co too low in energy beside many of their compounds, so this crystal's energy above the hull may be too high."], "caution": "The crystal's structure or ground state is in some doubt; see the notes after the results.", "values": {"mean_charges_e": {"Na": 0.85, "Cr": 1.18, "Pa": 2.14, "Se": -1.18}, "mean_basin_volumes_Å3": {"Na": 9.5, "Cr": 12.2, "Pa": 20.1, "Se": 33.8}}, "structure": {"cell": {"a": 6.778, "b": 11.739, "c": 7.291, "beta": 108.09}, "sites": [["Na", "2a", 0, 0, 0], ["Na", "4g", 0, 0.3362, 0], ["Cr", "4h", 0, 0.167, 0.5], ["Pa", "2d", 0, 0.5, 0.5], ["Se", "4i", 0.2241, 0, 0.718], ["Se", "8j", 0.2471, 0.3258, 0.7184]], "relaxed_in": "r²SCAN", "starting_structure": "a calculated one from the Alexandria database"}, "ground_state": {"method": "r²SCAN", "program": "our DFT code", "energy_above_hull_meV_per_atom": 28, "magnetic_order": "ferromagnetic", "kind_of_order_is_decided_in_this_method": false}, "notes_on_the_results": {"notes": ["The remaining notes are on the crystal's structure and ground state.", "The ground state's moments on protactinium are the spins alone, without the orbital moments that spin–orbit coupling brings. The real moments on protactinium, and their order, may be quite different, or they may vanish.", "The magnetic order is undecided, since the lowest states are too close to rank with confidence."]}, "run_times": {"this_property": ["Our DFT code, r²SCAN single point with Bader charges (12 atoms, 480 k-points, spin-polarised): 49 s on 16 vCPUs (AMD EPYC)."]}}